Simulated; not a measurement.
{"fragment": "HfF3", "formula": "HfF3", "face": "HfN(100)", "about": "Part of a network of reactions for the thermal atomic layer deposition of HfN on itself. The slab was cut from the crystal at rev-vdW-DF2's lattice (a = 4.529 Å), and is 6.9 Å thick, with its lowest 50% of atoms held and Hf and N outermost. In rev-vdW-DF2 it had the lowest surface energy of 6 endings with the film's own formula, of 6 low-index faces that aren't polar, each in its smallest cell. In rev-vdW-DF2's tests of this slab with Cl, CO and an adatom, a finer k-mesh than the energies' moved an energy of adsorption by up to 0.02 eV (1.1%), a wider cell (where the site was the same) by 0.01 eV (0.6%), and more held layers by 0.07 eV (3.0%), where the percentages are of those energies' mean size. Its low work function can bring the program's warning of density in the vacuum, but 7.5 Å more vacuum moved the energies of NH₃, NH₂ and Br by at most 0.001 eV (0.1% of their binding). Vibrations are taken on a rigid slab, so by the reduced mass the stretch of a bond to one of its N, other than H's, can be a quarter or more too low.", "method": "Plane-wave PAW DFT. rev-vdW-DF2 made the structures and vibrations, from starts that learned potentials proposed, and r²SCAN+rVV10, optB88-vdW and RPBE are single points on those structures. optB88-vdW is close kin to rev-vdW-DF2, so their agreement shows little, and RPBE has no dispersion, so it binds large fragments too weakly. A star marks what is adsorbed. Each fragment is alone in its cell on a clean face, where a film that grows is crowded and rough. Energies are electronic, with no zero-point energy unless they say so. The slab is Hf40N40, with its lowest 40 atoms held, in a cell of 1.03 nm² by 25 Å, with a dipole correction. Its k-mesh is 2×2 shifted for structures and 3×3 for energies, which are extrapolated from a Gaussian smearing of 0.2 eV. Each energy had a search for lower electronic states. rev-vdW-DF2's also tested for a magnet, and the other methods have spin only where it found one. Free molecules and solids were relaxed in rev-vdW-DF2 too, in cells and meshes of their own, and each method has one cutoff for them and the slab. Atoms count as bonded within 1.22 times the sum of their covalent radii plus 0.1 Å, and hollows of different stacking aren't told apart. Wavenumbers are with the slab held still, so by the reduced mass the stretch of a bond to one of its atoms is too low, by up to about half where that atom is much the lighter.", "search": "The learned potential PET-MAD relaxed 112 starts, which were made by docking it at random sites. It then tried 64 changes to the lowest. Another learned potential relaxed 144 more starts. DFT relaxed 3 of the proposed structures.", "known_errors": ["Against 9 binding energies of H, O and small molecules on Ru, Rh and Ir, derived from measurements, the mean absolute error was 0.33 eV (29% of the mean size) in rev-vdW-DF2, 0.49 (43%) in r²SCAN+rVV10, 0.33 (29%) in optB88-vdW and 0.29 (25%) in RPBE. In rev-vdW-DF2, all of them were too strong. RPBE's error is mostly that of NH₃ and two alkanes, which it binds too weakly or not at all. In rev-vdW-DF2, 7 differences between them of over 0.2 eV (0.61 on average) were 25% off, and 100% had the right sign. So rev-vdW-DF2 missed our pass mark (0.2 eV and 25%, with differences under 50% off and 85% right in sign). Trends between faces are barely tested. No measured case had a halogen, a precursor or a large ligand, or was on Mo or a compound.", "In all 26 whole reactions that were checked against tabulated enthalpies (of metal halides, carbonyls and RuO₄), all four methods put the way from the gaseous precursor to the film too far uphill, by a mean 1.6 to 1.9 eV a molecule (47% to 57% of the mean size). Their spread doesn't show this error, and how it's shared among the steps is unknown.", "A random 75 early fragments were searched again, about three times as hard and from another seed. In rev-vdW-DF2 that found a state over 0.1 eV lower (3% of a mean formation energy) in 6 of them, by at most 0.8 eV. The larger ones among them had had about 50 to 65 starts on PET-MAD, where later ones have 112."], "adsorption_energy_eV": {"reaction": "HfF3(g) → HfF3*", "unpaired_electrons_in_the_gas": 1, "rev-vdW-DF2": -3.61, "r²SCAN+rVV10": -4.19, "optB88-vdW": -3.79, "RPBE": -2.61, "range": "1.58 eV, 45% of their mean size (0.58 eV without RPBE)", "signs": "agree"}, "formation_energy_eV": {"reaction": "Hf(solid) + 3 HF(g) → HfF3* + 1.5 H2(g)", "rev-vdW-DF2": -6.83, "r²SCAN+rVV10": -7.53, "optB88-vdW": -7.26, "RPBE": -6.01, "range": "1.52 eV, 22% of their mean size (0.70 eV without RPBE)", "signs": "agree"}, "desorption": {"about": "Whole, by detailed balance with an ideal gas, assuming that every collision sticks with no barrier, on 15 sites a nm². It may react sooner. The adsorbate's atoms vibrate harmonically on a rigid slab, with imaginary modes and those under 50 cm⁻¹ raised to that, which understates the entropy of what is loosely bound.", "°C": [200, 300, 400], "rev-vdW-DF2_zero_point_change_on_adsorbing_eV": 0.04, "free_energy_of_adsorption_at_10_Pa_eV": {"rev-vdW-DF2": [-2.21, -1.93, -1.65], "r²SCAN+rVV10": [-2.78, -2.5, -2.22], "optB88-vdW": [-2.38, -2.1, -1.83], "RPBE": [-1.21, -0.93, -0.65]}, "log10_rate_constant_per_s": {"rev-vdW-DF2": [-19.8, -13.3, -8.7], "r²SCAN+rVV10": [-25.9, -18.3, -13.0], "optB88-vdW": [-21.6, -14.8, -10.0], "RPBE": [-9.1, -4.5, -1.2], "range": [16.8, 13.8, 11.8], "range_without_RPBE": [6.1, 5.0, 4.3]}}, "in_rev-vdW-DF2": {"bonded": "Hf to 4 Hf and 1 N; F to 1 Hf (×2)", "bonds_to_the_slab_Å": {"Hf1–N(s)": [2.21], "Hf1–Hf(s)": [3.25, 3.25, 3.26, 3.26], "F2–Hf(s)": [2.16], "F4–Hf(s)": [2.16]}, "own_bonds_Å": {"Hf1–F2": 2.07, "Hf1–F3": 1.93, "Hf1–F4": 2.07}, "bader_charge_e": -0.62, "bader_charges_e": {"Hf1": 1.66, "F2": -0.78, "F3": -0.72, "F4": -0.78}, "work_function_eV": {"clean": 2.87, "with_it": 4.35}, "d_band_centre_of_the_bonded_atoms_when_clean_eV": 1.44, "largest_move_of_a_slab_atom_Å": 0.11, "wavenumbers_cm-1": "31 82 101 108 121 134 145 339 358 410 427 592", "poses_and_their_eV_above_it_on_the_structures_mesh": [["Hf to 4 Hf and 1 N; F to 1 Hf (×2)", 0.0], ["Hf to 4 Hf and 1 N; F to 1 Hf (×2)", 0.32], ["Hf to 4 Hf and 1 N; F to 1 Hf (×3)", 0.37]], "structure_Å": "Hf1 0.00 0.00 2.22; F2 -0.93 -1.84 2.09; F3 0.02 -0.01 4.15; F4 0.92 1.85 2.09; Hf(s) 1.04 2.08 -0.06; Hf(s) 2.08 -1.04 -0.05; Hf(s) -2.09 1.05 -0.05; Hf(s) -1.04 -2.08 -0.06; N(s) 0.00 0.00 0.01"}, "run_times": ["a search for a fragment's poses with the learned potential PET-MAD (84 atoms): 384 s on 16 vCPUs (Intel Xeon).", "relaxations with a learned potential, and not DFT (84 atoms): 21 s on one shared H100.", "rev-vdW-DF2 relaxation of a slab, 4 runs (80 to 84 atoms): 41 to 404 s each on 16 vCPUs (AMD EPYC, Intel Xeon).", "rev-vdW-DF2 single point on a slab, with a search for lower electronic states, 3 runs (80 to 84 atoms): 50 to 641 s each on 16 vCPUs (AMD EPYC, Intel Xeon).", "r²SCAN+rVV10 single point on a slab, with a search for lower electronic states, 2 runs (80 to 84 atoms): 185 to 398 s each on 16 vCPUs (AMD EPYC, Intel Xeon).", "optB88-vdW single point on a slab, with a search for lower electronic states, 2 runs (80 to 84 atoms): 68 to 251 s each on 16 vCPUs (AMD EPYC, Intel Xeon).", "RPBE single point on a slab, with a search for lower electronic states, 2 runs (80 to 84 atoms): 57 to 60 s each on 16 vCPUs (AMD EPYC, Intel Xeon).", "rev-vdW-DF2 force constants of an adsorbate by finite differences in the DFT code (84 atoms): 962 s on 16 vCPUs (Intel Xeon)."]}